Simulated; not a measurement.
{"formula": "Sr3Pd5Al6", "space_group": "Pmmn", "property": "orbital make-up of the electronic states", "method": {"name": "r²SCAN, with Löwdin's projections of the states", "program": "our DFT code", "known_error": "In our tests on 61 crystals, our DFT code and VASP agreed within 0.05 eV on a centre and 1 point on a share nine times in ten, but another choice of orbitals often changes a share by 10 to 60% of itself, and typically moves a centre by 0.1 eV, or by 0.3 for an early metal's d and 0.7 for a metal's p."}, "notes": ["Our DFT code projects the states on free atoms' orbitals, made orthogonal by Löwdin's method, and our own script averages over energy, so counts and shares are approximate.", "A shell's centre is the mean energy of the middle 80% of its filled states, over all its element's atoms, and its marks are the means around their 10% and 90% points. Its count includes its share of the bonds, so a formally empty shell has one too.", "Energies are from the Fermi level, and states are counted down to −12 eV, or −17 for Al 3p. A shell may have gaps between its marks, so its centre is a mean and needn't be a level. Weight in a distant band can pull a mark far out, and the centre too.", "Densities of states are of both spins, and are converged to about 5%, except beside narrow peaks and in dips. Those at the Fermi level are averaged over about 0.1 eV, so beside a steep edge they take in its tail.", "The rest of the states lies in shells that aren't named, such as most elements' outer s, or in no orbital, as between the atoms. Most metals' empty p shells aren't projected on, so their neighbours' counts and shares take in part of that weight.", "The empty d shell of Sr is projected on for the shares, and not for the counts.", "The d shell of Sr is wide enough to take in part of the neighbours' states, so its weight at the Fermi level can be too high."], "structure": {"origin_choice": 2, "cell": {"a": 4.229, "b": 12.861, "c": 10.727}, "sites": [["Sr", "2a", 0.25, 0.25, 0.2381], ["Sr", "4e", 0.25, 0.5903, 0.2507], ["Pd", "2a", 0.25, 0.25, 0.6076], ["Pd", "4e", 0.25, 0.1393, 0.9751], ["Pd", "4e", 0.25, 0.5777, 0.6441], ["Al", "2b", 0.25, 0.75, 0.0114], ["Al", "2b", 0.25, 0.75, 0.5166], ["Al", "4e", 0.25, 0.079, 0.492], ["Al", "4e", 0.25, 0.554, 0.9221]], "relaxed_in": "r²SCAN", "starting_structure": "a calculated one from the Alexandria database"}, "values": {"filled_shells": {"Pd 4d": {"electrons_per_atom": 9.4, "centre_eV": -3.51, "lower_mark_eV": -4.7, "upper_mark_eV": -2.4}, "Al 3p": {"electrons_per_atom": 2.3, "centre_eV": -2.81, "lower_mark_eV": -6.1, "upper_mark_eV": -0.3}}, "states_at_the_fermi_level_per_eV_per_atom": 0.48, "mean_states_per_eV_per_atom_in_ranges_from_the_fermi_level": {"−1.5 to 0 eV": 0.42, "−0.3 to 0 eV": 0.49, "0 to 0.3 eV": 0.48, "0 to 1.5 eV": 0.42}, "shares_at_the_fermi_level_percent": {"Al 3p": 51, "Sr 4d": 18, "Pd 4d": 15, "the rest": 15}, "states_at_the_fermi_level_per_eV_per_atom_of_its_element": {"Sr 4d": 0.41, "Pd 4d": 0.21, "Al 3p": 0.58}}, "ground_state": {"method": "r²SCAN", "program": "our DFT code", "energy_above_hull_meV_per_atom": 64, "magnetic_order": "none"}, "notes_on_the_results": {"notes": ["Within 1.5 eV of the Fermi level the density of states, per eV and atom and averaged over about 0.1 eV, is highest (0.52) at −0.50 eV. Within 1.5 eV of the Fermi level it is lowest (0.29) at −1.40 eV."]}, "run_times": {"this_property": ["Our DFT code, r²SCAN single point with density of states, 2 runs (28 atoms, 108 k-points, 480-point k-mesh for the density of states): 2.1 to 2.8 min each on 16 vCPUs (Intel Xeon).", "Of these, the runs added for the analysis of the shells (methods run: r²SCAN) used 44 vCPU-minutes.", "Of these, the runs added for the analysis of the Fermi level (methods run: r²SCAN) used 34 vCPU-minutes.", "A calculation may also rest on runs that weren't added for it."]}}